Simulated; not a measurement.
{"formula": "BaAs2O6", "space_group": "P-31m", "property": "lattice thermal conductivity", "of": {"temperature_K": 600}, "method": {"name": "the phonons' Boltzmann equation with three-phonon, four-phonon and isotope scattering, and wave-like tunnelling between branches, on forces from r²SCAN", "program": "The DFT code, phono3py 4.13 and FourPhonon 1.3, with our own scripts for the force constants", "known_error": "In our test of r²SCAN near 300 K on 44 crystals that are bonded in three dimensions, it lay typically 13% above single crystals' measured values and 50% above polycrystals', and one in ten was off by a factor of 2."}, "notes": ["The crystal is taken as perfectly ordered, and any mixing of its elements on one kind of site, as in a solid solution, would usually lower the conductivity, and greatly if their masses differ widely.", "The conductivity is a mean over directions, for the perfect lattice as it is at 0 K, whether or not that survives to this temperature.", "The force constants were fitted to the forces in 100 randomly displaced supercells, with Born charges found by perturbation theory with r²SCAN.", "The strongest bonds set the cubic forces' share, which says little of a loosely held atom.", "The carriers' medians are weighted by the heat that each mode carries, and that of the free path needn't be the product of the other two. These medians follow whichever modes still carry the heat, so more scattering can raise them.", "The carriers' speed along a direction is only its part that way, and the figures that name no direction are of the mean.", "Branches are counted from the lowest at each wavevector.", "The phonons' mesh has 1,089 wavevectors, and a listed mode's share of the heat is that of all its equivalent wavevectors together. The modes nearest Γ also stand for the longer waves that the mesh misses, so their shares, and those of the lowest frequencies, depend on the mesh.", "Tunnelling between branches is in the conductivity, and is left out of the shares of the heat and of the medians.", "Wavevectors q are in the reciprocal axes of the conventional cell.", "The remaining notes are on the crystal's structure and ground state.", "The gap in r²SCAN is typically 20 to 30% too narrow, by our tests."], "values": {"conductivity_W_per_m_K": 5.4, "conductivity_by_axis_W_per_m_K": {"a": 6.8, "b": 6.8, "c": 2.6}, "isotopically_pure_conductivity_W_per_m_K": 5.4, "conductivity_in_100_nm_grains_W_per_m_K": 4.5, "conductivity_by_axis_within_one_100_nm_grain_W_per_m_K": {"a": 5.8, "b": 5.8, "c": 2.0}, "frequency_below_which_heat_is_carried_in_100_nm_grains_cm-1": {"50%": 118, "90%": 377}, "percent_of_heat_by_the_lowest_three_branches_in_100_nm_grains": 44, "lattice_thermal_diffusivity_mm2_per_s": 2.0, "isochoric_heat_capacity_MJ_per_m3_K": 2.77, "heat_carriers": {"median_free_path_nm": 8.3, "median_speed_km_per_s": 3.3, "median_lifetime_ps": 3.6, "percent_of_heat_capacity_that_carries_half_the_heat": 4.0}, "heat_carriers_along_the_best_direction": {"median_speed_km_per_s": 2.5, "median_lifetime_ps": 2.6, "percent_of_heat_capacity_that_carries_half_the_heat": 2.6}, "heat_carriers_along_the_worst_direction": {"median_speed_km_per_s": 2.2, "median_lifetime_ps": 7.6, "percent_of_heat_capacity_that_carries_half_the_heat": 0.35}, "frequency_below_which_heat_is_carried_cm-1": {"50%": 96, "90%": 362}, "percent_of_heat_by_frequency_cm-1": {"0 to 50": 23, "50 to 100": 29, "100 to 150": 12, "150 to 200": 11, "200 to 250": 6, "250 to 300": 2, "300 to 350": 6, "350 to 400": 4, "400 to 450": 2, "over 450": 5}, "percent_of_heat_by_branch": {"1": 13, "2": 15, "3": 23, "4": 6, "5": 6, "6": 7, "7 to 27": 29}, "modes_that_carry_the_most_heat": [{"branch": 3, "at": "q = (1/11, 0, 0)", "equivalent_wavevectors": 6, "frequency_cm-1": 49, "speed_km_per_s": 6.5, "lifetime_ps": 25, "percent_of_heat": 7.1}, {"branch": 3, "at": "q = (1/11, 0, 1/9)", "equivalent_wavevectors": 12, "frequency_cm-1": 57, "speed_km_per_s": 5.9, "lifetime_ps": 7.9, "percent_of_heat": 3.1}, {"branch": 2, "at": "q = (1/11, 0, 1/9)", "equivalent_wavevectors": 12, "frequency_cm-1": 34, "speed_km_per_s": 3.4, "lifetime_ps": 20, "percent_of_heat": 2.8}, {"branch": 3, "at": "q = (0, 0, 1/9)", "equivalent_wavevectors": 2, "frequency_cm-1": 36, "speed_km_per_s": 5.5, "lifetime_ps": 38, "percent_of_heat": 2.5}, {"branch": 1, "at": "q = (1/11, 0, 1/9)", "equivalent_wavevectors": 12, "frequency_cm-1": 32, "speed_km_per_s": 3.7, "lifetime_ps": 14, "percent_of_heat": 2.2}, {"branch": 2, "at": "q = (1/11, 0, 0)", "equivalent_wavevectors": 6, "frequency_cm-1": 29, "speed_km_per_s": 4.0, "lifetime_ps": 14, "percent_of_heat": 1.5}, {"branch": 1, "at": "q = (1/11, 0, 0)", "equivalent_wavevectors": 6, "frequency_cm-1": 18, "speed_km_per_s": 2.4, "lifetime_ps": 23, "percent_of_heat": 0.9}, {"branch": 2, "at": "q = (1/11, 0, 2/9)", "equivalent_wavevectors": 12, "frequency_cm-1": 52, "speed_km_per_s": 3.3, "lifetime_ps": 9.2, "percent_of_heat": 0.9}], "heat_capacity_weighted_anharmonic_linewidth_percent_of_frequency": 2.4, "cubic_forces_at_classical_thermal_displacements_percent_of_harmonic": 16, "four_phonon_percent_of_heat_carrying_phonons_scattering": 8, "tunnelling_percent_of_conductivity": 7}, "structure": {"cell": {"a": 4.898, "c": 5.867}, "sites": [["Ba", "1a", 0, 0, 0], ["As", "2d", "1/3", "2/3", 0.5], ["O", "6k", 0.3873, 0, 0.3221]], "relaxed_in": "r²SCAN", "starting_structure": "a calculated one from the Open Quantum Materials Database"}, "ground_state": {"method": "r²SCAN", "program": "dft", "energy_above_hull_meV_per_atom": 0, "magnetic_order": "none"}, "notes_on_the_results": {"notes": ["The conductivity would be 9% higher without four-phonon scattering, and 1% lower in the relaxation-time approximation.", "Our own correction for the longest sound waves, which phono3py's mesh samples poorly, gives 8% of the conductivity.", "The grains' walls are taken to scatter every phonon. The conductivity in grains includes 0.38 W/(m K) of tunnelling, which was calculated again with the walls' scattering added to the modes' widths. The values by axis within one grain include tunnelling.", "Tunnelling isn't calculated again for the mean values without four-phonon scattering and with one isotope of each element, but is held at 0.38 W/(m K).", "By the fitted force constants, the lowest optical mode at Γ is 96 cm⁻¹, moving the atoms mostly perpendicular to c, with 64% of its kinetic energy on Ba, 21% on As and 15% on O; and the lowest mode of the waves that double the cell, at M, is 63 cm⁻¹, moving the atoms mostly perpendicular to c, with 89% of its kinetic energy on Ba. A mode can be low because its atoms are heavy, so these shares needn't show which atom is held most loosely.", "A separate calculation of its harmonic spectrum, by frozen waves, found no imaginary mode at its own wavevectors."]}, "run_times": {"this_property": ["Drawing of randomly displaced supercells: 1 s on 4 vCPUs (AMD EPYC).", "r²SCAN single point, 100 runs: from 9 s (27 atoms, 12 k-points) to 27 s (45 atoms, 9 k-points) on 4 vCPUs (AMD EPYC), summing to 24 min.", "r²SCAN single point, 4 runs (45 atoms, 12 k-points): 7 to 11 s each on 16 vCPUs (AMD EPYC), summing to 35 s.", "r²SCAN DFPT permittivity and Born charges with their ground state (9 atoms, 81 k-points, further k-points of its own for the field's response): 18 s on 4 vCPUs (AMD EPYC).", "phono3py and FourPhonon, phonon Boltzmann transport with three-phonon scattering and randomly sampled four-phonon processes, after a fit of force constants to given forces (9 atoms, 1,089 three-phonon q-points): 5.1 min on 16 vCPUs (AMD EPYC).", "Together these used 3.1 vCPU-hours."]}}